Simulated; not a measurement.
{"formula": "VO(PO4)", "space_group": "P4/n", "property": "point defect", "of": {"defect": "interstitial V"}, "method": {"name": "r²SCAN+rVV10 supercell at one k-point, searched from several starting structures in PBEsol, relaxed in VASP, given its energies by single points in our DFT code, corrected for its size, and set against HSE06's band edges", "program": "VASP 6.6.1 for the supercells' structures, with our DFT code for their energies, our DFT code for the band edges and the permittivity, and pydefect 0.10.1 for the correction", "known_error": "This sort of defect wasn't checked systematically, but donors' levels deeper than 0.1 eV were 0.4 eV from measured ones on average, and anion vacancies' 0.6 eV; formation energies were 0.5 eV off for Schottky and Frenkel pairs, nearly all in halides, and a like calculation of neutral oxygen vacancies was 0.8 eV off. All those tests but the oxygen vacancies' had VASP's energies for the supercells, and not our DFT code's. The cells weren't relaxed again in our DFT code, which would usually change the energies only slightly. A capture's relaxation and emission peak are more sensitive to that."}, "notes": ["Charges from +5 to −1 were calculated, in a supercell of 84 atoms whose images lie 9.7 Å apart. There, at one mean-value k-point, away from Γ, VASP relaxed 34 defect structures with PBEsol, and then, with r²SCAN+rVV10, the best at each charge that the defect held. A relaxation stops, often at its first step in the second functional, once it is predicted to gain under 4 meV more in the first or 8 meV in the second, and that gain is counted. One that runs out of steps may have up to 50 meV left. The size correction (after Kumagai and Oba) uses a static permittivity of 3.8 to 18.3 by axis.", "The remaining notes are on the crystal's structure and ground state.", "The gap in r²SCAN+rVV10 is typically 20 to 30% too narrow, by our tests."], "caution": "Some of these results are doubtful; see the notes after them.", "values": {"host_band_gap_eV": 3.1, "stable_charges": [5, 4, 3, 2, 1, 0], "further_charges_may_be_stable": true, "transition_levels": [{"charges": "+5/+4", "above_valence_band_eV": null, "below_conduction_band_eV": null}, {"charges": "+4/+3", "above_valence_band_eV": null, "below_conduction_band_eV": null}, {"charges": "+3/+2", "above_valence_band_eV": 1.6, "below_conduction_band_eV": 1.5}, {"charges": "+2/+1", "above_valence_band_eV": 1.82, "below_conduction_band_eV": 1.28}, {"charges": "+1/0", "above_valence_band_eV": null, "below_conduction_band_eV": null}], "formation_energy_with_fermi_level_at_valence_band_top_eV": {"+5": null, "+4": null, "+3": -3.98, "+2": -2.38, "+1": -0.56, "0": null}, "formation_energy_with_fermi_level_in_mid_gap_eV": 0.67, "growth_for_these_energies": {"favours_the_defect": "most", "chemical_potentials_from_elements_at_0_K_eV": {"V": -5.03}, "in_equilibrium_with": ["solid VP₂O₇ from Alexandria", "solid V₄O₅(PO₄)₂ from the Materials Project"]}, "opposite_growth": {"chemical_potentials_from_elements_at_0_K_eV": {"V": -6.45}, "in_equilibrium_with": ["O₂ gas at 1000 K and 1 bar", "solid VP₂O₇ from Alexandria"], "adds_to_formation_energy_eV": 1.43}, "unpaired_electrons": {"+5": 0, "+4": 1, "+3": 2, "+2": 3, "+1": 4}, "capture_of_a_carrier": {"charge_before": 2, "captures": "hole", "zero_phonon_line_eV": 1.6, "relaxation_energy_eV": 0.75, "mean_phonon_energy_meV": 62, "huang_rhys_factor": null, "classical_barrier_to_nonradiative_capture_eV": 0.24, "emission_peak_if_radiative_eV": 0.85, "emission_width_at_300_K_eV": 0.56}}, "structure": {"origin_choice": 2, "cell": {"a": 6.16, "c": 4.156}, "sites": [["V", "2c", 0.25, 0.25, 0.1235], ["P", "2a", 0.25, 0.75, 0], ["O", "2c", 0.25, 0.25, 0.7458], ["O", "8g", 0.0486, 0.7272, 0.7845]], "relaxed_in": "r²SCAN+rVV10", "starting_structure": "a calculated one from the Materials Project"}, "ground_state": {"method": "r²SCAN+rVV10", "program": "our DFT code", "energy_above_hull_meV_per_atom": 21, "magnetic_order": "none"}, "notes_on_the_results": {"notes": ["Aligned by the mean electrostatic potential, HSE06's valence-band top lies 0.73 eV below r²SCAN+rVV10's, and its conduction-band bottom 0.56 eV above r²SCAN+rVV10's, whose gap is 1.81 eV with the supercell's settings. Unless it is said below, a deep level stays put while those edges move, so its depth changes by that edge's shift.", "The formation energies and levels are from single points in our DFT code with r²SCAN+rVV10, at the same k-point, on the structures that VASP relaxed: the perfect cell's and the defect's at charges of +5, +4, +3, +2 and +1. The elements' energies are our DFT code's too, as the chemical potentials are. The structures, the spins, the orbitals that decide which states count, the band masses and the relaxation that follows a capture are VASP's. So are r²SCAN's own gap and band edges above, and the energy by which the perfect crystal traps a carrier, which therefore compares only roughly with the energies here. Any other structure's energy is VASP's, plus the two codes' difference at the nearest of those charges.", "The level (+1/0) isn't given: a further electron may well be held like the one before it, but this method can't show how deeply. It isn't known whether the defect can turn negative.", "At a charge of +3, with two unpaired electrons and 80% of the atoms' spin on three V, it has 5 O at 1.63 to 1.98 Å, and one V atom has moved 0.7 Å away from it. At a charge of +2, with three unpaired electrons and 72% of the atoms' spin on two V, it has 6 O at 1.87 to 2.04 Å. At a charge of +4, with one unpaired electron and 58% of the atoms' spin on one V, it has 3 O at 1.61 to 1.95 Å, and one V atom has moved 0.9 Å away from it. At a charge of +1, with four unpaired electrons and 54% of the atoms' spin on two V, it has 6 O at 1.84 to 2.03 Å. At a charge of +5, it has 5 O at 1.59 to 1.92 Å, and one V atom has moved 0.9 Å away from it.", "From its element at 0 K, whatever else that would form, it costs 5.03 eV less.", "At a charge of +2 the defect can capture a hole from the valence-band top, which frees 1.60 eV. The atoms then move, by 5.0 amu^½ Å in mass-weighted distance, and give 0.75 eV to phonons, so the emission peaks at 0.85 eV. Of that relaxation, 0.36 eV is the correction for the cell's size, mostly for the ions' polarisation beyond it. The motion and its forces are only those within the cell. By the forces that set off that motion, the phonons' mean energy is 62 meV, and so the Huang–Rhys factor is 12. That makes the band 0.51 eV wide at half its height in the cold, and 0.56 eV at 300 K. The two states' parabolas cross 0.24 eV up, which is the classical barrier to capture without light. Any error in HSE06's gap passes into these energies. Stiff modes rule the phonons' mean energy, and far softer ones the atoms' motion, so that Huang–Rhys factor can't be trusted. This isn't the light of a transition within V's own d or f shells, which wasn't calculated. The hole is taken from its band's edge, though by this method it first traps itself in this crystal, by perhaps 0.22 eV, which would lower the zero-phonon line by as much. In our tests in GaN, this method's emission peaks were 0.15 to 0.9 eV too low.", "Where V has a partly filled d or f shell, its levels are less sure, since r²SCAN misplaces such a shell. At a charge of +5 the correction for the cell's size is 3.9 eV. It takes the charge as a point, and hasn't been tested here at so high a charge, so what rests on that state is less sure than usual.", "These further numbers aren't settled. A state at a charge of −1 isn't counted, since some of the charge is in a band. If it is counted, then by r²SCAN+rVV10's own states, at +5, +4, +3, +2, +1 and −1, (+1/−1) lies 0.61 eV below the conduction-band bottom. A carrier in a wide orbital is counted from its band edge there, and moves with it from r²SCAN to HSE06. The energy of so spread an electron depends on the cell. At its one k-point, the perfect crystal's lowest empty level lies 0.03 eV above the conduction-band bottom.", "These numbers aren't settled, and are only for information. With the Fermi level at the valence-band top, the formation energy came out at 2.32 eV or less at a charge of 0. A bound isn't a run's energy, but that of the next charge with a weakly bound carrier added.", "O₂ is taken as no richer than at 1000 K and 1 bar, and all else is at 0 K. With the Fermi level near enough to the valence-band top its energy is below zero, so it would form until it had pushed the Fermi level back.", "The size correction reaches 3.9 eV, so the energy at a charge of +5, +4 and +3 is less sure. The level (+5/+4) lies inside r²SCAN's own valence band, and would leave the gap if it moved with that edge to HSE06's. The charges +3 and +2 are stable by 0.11 eV at most, which is within this method's error, so they may not all be stable. Only its likeliest places were calculated, so a lower one may have been missed. Only the nearest neighbours are listed, so longer bonds may be left out. In such a compound of V, HSE06's gap may be too wide as well as too narrow, and the levels' depths err with it. The edges' error also passes into the formation energies of charged states, and of those with a shallow or localised carrier.", "At one or more charges, the potentials at the distant atoms, on which the correction for the supercell's size is aligned, disagree among themselves. So that correction is unusually uncertain there, and the values that it's likeliest to spoil aren't given.", "The remaining notes are on the crystal's structure and ground state.", "The crystal lies 21 meV per atom above another structure of this formula, one from the Materials Project in space group P4/n too but with its atoms arranged differently."]}, "run_times": {"this_property": ["Our DFT code, r²SCAN single point, 2 runs (14 atoms): 7 s (54 k-points) and 11 s (216 k-points) on 4 vCPUs (AMD EPYC).", "Our DFT code, r²SCAN single point with band energies, 3 runs (14 atoms): from 6 s (54 k-points, bands at 6 k-points) to 12 s (54 k-points, bands at 67 k-points) on 4 vCPUs (AMD EPYC), summing to 28 s.", "Our DFT code, HSE06 single point with band energies (14 atoms, 54 k-points, bands at 1 k-point): 34 s on 16 vCPUs (AMD EPYC).", "Our DFT code, r²SCAN DFPT Γ-point phonons, permittivity and Born charges with their ground state (14 atoms, 90 k-points, further k-points of its own for the field's response): 34 s on 16 vCPUs (AMD EPYC).", "pydefect, finite-size charge corrections, 42 runs: 2 to 4 s each on 4 vCPUs, summing to 1.8 min.", "Our DFT code, r²SCAN+rVV10 single point, 6 runs (1 k-point): from 34 s (85 atoms, charged cell) to 96 s (85 atoms, spin-polarised, charged cell) on 4 vCPUs (Intel Xeon), summing to 6.8 min.", "Our DFT code, r²SCAN+rVV10 single point with band energies (14 atoms, 128 k-points, bands at 4 k-points): 11 s on 4 vCPUs (Intel Xeon).", "Its runs, timed or not, include those on the perfect crystal, and any on an element, but not those behind its hull of competing phases."]}}